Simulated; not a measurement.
{"formula": "AgZn5Ga2", "space_group": "I4/mmm", "property": "orbital make-up of the electronic states", "method": {"name": "r²SCAN, with Löwdin's projections of the states", "program": "our DFT code", "known_error": "In our tests on 61 crystals, our DFT code and VASP agreed within 0.05 eV on a centre and 1 point on a share nine times in ten, but another choice of orbitals often changes a share by 10 to 60% of itself, and typically moves a centre by 0.1 eV, or by 0.3 for an early metal's d and 0.7 for a metal's p."}, "notes": ["Our DFT code projects the states on free atoms' orbitals, made orthogonal by Löwdin's method, and our own script averages over energy, so counts and shares are approximate.", "A shell's centre is the mean energy of the middle 80% of its filled states, over all its element's atoms, and its marks are the means around their 10% and 90% points. Its count includes its share of the bonds, so a formally empty shell has one too.", "In our tests against measurement (in arXiv:1505.05245 and arXiv:2007.11150), r²SCAN put the d states of Zn and Cd 1.6 to 3.2 eV too high.", "Energies are from the Fermi level, and states are counted down to −12 eV, or −17 for Zn 3d, Ga 4s and Ga 4p. A shell may have gaps between its marks, so its centre is a mean and needn't be a level. Weight in a distant band can pull a mark far out, and the centre too.", "Densities of states are of both spins, and are converged to about 5%, except beside narrow peaks and in dips. Those at the Fermi level are averaged over about 0.1 eV, so beside a steep edge they take in its tail."], "caution": "Some of these results are doubtful; see the notes after them.", "structure": {"cell": {"a": 6.915, "c": 5.281}, "sites": [["Ag", "2a", 0, 0, 0], ["Zn", "2b", 0, 0, 0.5], ["Zn", "8f", 0.25, 0.25, 0.25], ["Ga", "4c", 0, 0.5, 0]], "relaxed_in": "r²SCAN", "starting_structure": "a calculated one from the Alexandria database"}, "values": {"filled_shells": {"Ag 4d": {"electrons_per_atom": 9.8, "centre_eV": -5.47, "lower_mark_eV": -6.8, "upper_mark_eV": -4.5}, "Zn 3d": {"electrons_per_atom": 10.0, "centre_eV": -7.82, "lower_mark_eV": -8.3, "upper_mark_eV": -7.3}, "Ga 4s": {"electrons_per_atom": 1.4, "centre_eV": -6.52, "lower_mark_eV": -10.3, "upper_mark_eV": -1.6}, "Ga 4p": {"electrons_per_atom": 2.9, "centre_eV": -4.33, "lower_mark_eV": -8.6, "upper_mark_eV": -0.8}}, "states_at_the_fermi_level_per_eV_per_atom": 0.28, "mean_states_per_eV_per_atom_in_ranges_from_the_fermi_level": {"−1.5 to 0 eV": 0.28, "−0.3 to 0 eV": 0.27, "0 to 0.3 eV": 0.27, "0 to 1.5 eV": 0.29}, "shares_at_the_fermi_level_percent": {"Ga 4p": 31, "Ga 4s": 9, "Ag 4d": 2, "Zn 3d": 2, "the rest": 56}, "states_at_the_fermi_level_per_eV_per_atom_of_its_element": {"Ag 4d": 0.048, "Zn 3d": 0.008, "Ga 4s": 0.099, "Ga 4p": 0.35}}, "ground_state": {"method": "r²SCAN", "program": "our DFT code", "energy_above_hull_meV_per_atom": 99, "magnetic_order": "none"}, "notes_on_the_results": {"notes": ["Within 1.5 eV of the Fermi level the density of states, per eV and atom and averaged over about 0.1 eV, is highest (0.33) at the upper end of that range. Within 1.5 eV of the Fermi level it is lowest (0.26) at +0.30 eV.", "The rest of the states lies in shells that aren't named, such as most elements' outer s, or in no orbital, as between the atoms. At the Fermi level it is so large that the named shells are a poor description. Most metals' empty p shells aren't projected on, so their neighbours' counts and shares take in part of that weight."]}, "run_times": {"this_property": ["Our DFT code, r²SCAN single point with density of states (8 atoms, 9×9×9 k-mesh, 16×16×16 k-mesh for the density of states): 15 s on 16 vCPUs (AMD EPYC)."]}}